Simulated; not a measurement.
{"formula": "Ba4BiP", "space_group": "P4/mmm", "property": "plasma frequency and Fermi velocity", "method": {"name": "r²SCAN+rVV10", "program": "The DFT code and BoltzTraP2 26.3.1", "known_error": "In our tests on 28 metals, its plasma frequencies missed the measured ones by 13% in the median and were mostly too high, most of all in the magnets Fe and FeSn, at 1.7 and 2.6 times the measured."}, "notes": ["BoltzTraP2 interpolated the bands from 90 irreducible k-points. The sums over the Fermi surface are at 300 K, without spin–orbit coupling. The plasma frequency is Drude's, unscreened. All electrons are taken to have one mean free path λ, which isn't calculated. Correlations that make electrons heavier are left out."], "values": {"plasma_frequency_eV": 2.24, "rms_fermi_velocity_1e5_m_per_s": 4.17, "resistivity_times_mean_free_path_1e-16_ohm_m2": 42.3, "lowest_plasma_frequency_eV": 2.18, "highest_plasma_frequency_eV": 2.34, "resistivity_times_mean_free_path_along_best_axis_1e-16_ohm_m2": 40.8, "resistivity_times_mean_free_path_along_worst_axis_1e-16_ohm_m2": 43.0}, "structure": {"cell": {"a": 5.598, "c": 8.059}, "sites": [["Ba", "4i", 0, 0.5, 0.2759], ["Bi", "1a", 0, 0, 0], ["P", "1d", 0.5, 0.5, 0.5]], "relaxed_in": "r²SCAN+rVV10", "starting_structure": "a calculated one from the Alexandria database"}, "ground_state": {"method": "r²SCAN+rVV10", "program": "dft", "energy_above_hull_meV_per_atom": 68, "magnetic_order": "none"}, "notes_on_the_results": {"notes": ["The plasma frequency is 2.18 eV in the ab plane and 2.34 along c, with a root mean square of 2.24. On their own k-mesh, these sums have 0.46 states per eV and atom at the Fermi level.", "The resistivity times λ is 43.0 × 10⁻¹⁶ Ω m² in the ab plane and 40.8 along c, with a harmonic mean of 42.3."]}, "run_times": {"this_property": ["r²SCAN+rVV10 single point with band energies (6 atoms, 245 k-points, bands at 40 k-points): 12 s on 4 vCPUs (Intel Xeon).", "r²SCAN+rVV10 single point with band energies, 2 runs (6 atoms, 245 k-points): 9 s (bands at 90 k-points) and 16 s (bands at 320 k-points) on 16 vCPUs (Intel Xeon).", "BoltzTraP2, band interpolation and Boltzmann transport, 2 runs (6 atoms, 4 bands): 3 s (40 irreducible k-points) and 3 s (90 irreducible k-points) on 4 vCPUs (AMD EPYC).", "Together these used 7.9 vCPU-minutes."]}}